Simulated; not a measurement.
{"formula": "K3MoF7", "space_group": "Cm", "property": "magnetic ground state among collinear orders", "method": {"name": "r²SCAN+U (U = 2.7 eV on Mo)", "program": "dft", "known_error": "On oxides and halides with a U in our tests, it told rightly whether a magnet has a net moment or is an antiferromagnet in 158 of 184, missed measured ordered moments by 0.3 μB on average, and gave an order to 10 of 11 that really have none. Its competing phases and elements may have used any of our builds. Put on one zero, their energies agreed within 0.13 meV per atom in nine of ten, but about one magnetic run in fifty ended in another state."}, "notes": ["The moments are spins alone, and a site's is that within a sphere whose radius is about 0.4 of its atom's shortest bond. That holds only a third to three quarters of a 4d or 5d ion's spin.", "The gap in r²SCAN+U may be too narrow, but a U on Mo or W can also open a gap in a crystal that is really a metal."], "caution": "Some of these results are doubtful; see the notes after them.", "values": {"magnetic_order": "ferromagnetic", "kind_of_order_is_decided_in_this_method": false, "net_moment_μB_per_formula_unit": 2.0, "magnetisation_T": 0.12, "site_moments_μB": {"Mo": 1.17}, "list_of_orders": [{"order": "parallel spins", "energy_meV_per_magnetic_atom": 0}, {"order": "spins opposed in none of the Mo–Mo pairs at 5.85 Å and all at 6.76 Å", "energy_meV_per_magnetic_atom": 0.0}, {"order": "spins opposed in half of the Mo–Mo pairs at 5.85 Å and all at 6.76 Å", "energy_meV_per_magnetic_atom": 0.0}, {"order": "spins opposed in half of the Mo–Mo pairs at 5.85 Å and none at 6.76 Å", "energy_meV_per_magnetic_atom": 0.0}, {"order": "spins opposed in all of the Mo–Mo pairs at 5.85 Å and none at 6.76 Å", "energy_meV_per_magnetic_atom": 0.1}]}, "structure": {"cell": {"a": 8.416, "b": 8.129, "c": 6.759, "beta": 124.55}, "sites": [["K", "2a", 0, 0, 0], ["K", "4b", 0.007, 0.2662, 0.517], ["Mo", "2a", 0.4595, 0, 0.9831], ["F", "2a", 0.1666, 0, 0.7637], ["F", "2a", 0.3655, 0, 0.2047], ["F", "2a", 0.6357, 0, 0.8695], ["F", "4b", 0.1379, 0.3333, 0.2296], ["F", "4b", 0.3784, 0.213, 0.7865]], "relaxed_in": "r²SCAN+U (U = 2.7 eV on Mo)", "starting_structure": "a calculated one from the Open Quantum Materials Database"}, "ground_state": {"method": "r²SCAN+U", "program": "dft", "energy_above_hull_meV_per_atom": 0}, "notes_on_the_results": {"notes": ["By their coarse meshes of k-points, the list's energies can be several meV off.", "The lowest orders that were compared lie within 1 meV per magnetic atom of each other, so in this method the crystal would order only below about 10 K, if at all, unless other pairs of spins couple more strongly.", "The magnetic order is undecided, since the lowest states are too close to rank with confidence. One of them has opposed spins and no net moment, and the values are for another.", "This is the lowest state found from seven collinear starts. The list's distances and energies, per Mo, are from rougher runs with fewer k-points, on the structure relaxed from parallel spins. With the full k-points, and relaxed only where that promised a gain, the best other state lies within 0.1 meV per Mo of it. The list leaves out further states, from +0.1 up.", "The electrons with a U may settle in several states, and this is the lowest that a search found in this cell."]}}